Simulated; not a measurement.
{"material": "amorphous P₀.₇Al₀.₃O₂.₂ on GaSb", "family": "amorphous insulators on silicon, germanium and other cubic channels", "design": {"channel": "GaSb", "host": "P", "guest": "Al", "share": 0.3, "nitrogen": 0}, "what": "one periodic stack of amorphous P₀.₇Al₀.₃O₂.₂ and GaSb(001), with two interfaces", "formula": "Al16Ga48O131P38Sb40", "method": "A stack is periodic, with two abrupt interfaces on GaSb(001), and has no native oxide, interlayer, hydrogen or fixed charge. Both of the channel's faces end in Ga. The insulator has just enough extra anions to take the electrons of the faces' cut bonds. The insulator was melted and quenched between the faces by the learned potential PET-MAD, with every mass set to 25 u, under restraints that keep the channel whole, its back bonds free of anions, the anions apart and the film unpolarised. Then r²SCAN relaxed it for up to about eight steps at one k-point, with the channel's inner planes held, and lined up the two sides by the potentials at their atoms. The insulator's edges are medians over 6 cells of the glass alone, which PET-MAD quenched and r²SCAN relaxed. They are from PBE0 with 1/ε∞ of exact exchange, in one snapshot of PET-MAD's zero-point and 300 K vibrations. The channel's edges are HSE06's at r²SCAN's lattice, with the valence edge raised as spin–orbit coupling raises r²SCAN's. The code is our DFT code, but for the channel's lattice and spin–orbit shift and the glass's ε∞, which are VASP's.", "check_against_measurements": {"summary": "This method failed its check, against internal photoemission from one group on 12 channels and photoemission from seven groups on silicon. Between channels, a change in the insulator's conduction edge over the channel's valence edge was 0.68 eV off (root mean square), where 0.5 was allowed and predicting no change gives 0.70. A change of insulator was 0.69 eV off for electrons, against 0.64, and 0.87 for holes, against 0.92. Without silica, both were about twice as far off as predicting no change. Against internal photoemission, the conduction edges of insulators other than silica lay 0.5 eV too low on silicon, on average, and 0.5 eV too high on germanium. Barriers for holes were 0.7 eV too high on average, and Al₂O₃'s and HfO₂'s on silicon 0.9 to 2.3 eV too high. Nine of the alloy channels weren't compared, SiGe among them. The channel's gap, which the barrier for electrons subtracts, is unchecked, as are the density, the permittivity and the bonds.", "properties": {}}, "caveats": ["The potential feels no long-range field, and it sets where the ions near the interface end up, and so the interface's dipole. Melting eight pairs again in r²SCAN moved their mean barriers by up to 0.7 eV, and the standard errors leave that out.", "A stack has a gap if r²SCAN gives it over 0.3 eV at its one k-point. The others are averaged in, and the mean is unsound if they are the majority.", "By our own rule, a cell is partly crystallised if its cations' strongest Bragg peak is over half a perfect crystal's. Glassy ones have 0.15 to 0.4 of it, and some lie between.", "The hybrid's gaps of these glasses can miss those of real films by about 2 eV either way. Silica's is 9.9 eV against a measured 8.9 (Afanas'ev and Stesmans, 2000)."], "this_stack": {"electron_barrier_ev": 5.221, "hole_barrier_ev": 3.405, "r2scan_gap_at_one_k_point_ev": 0.559}, "mean_of_all_stacks": {"electron_barrier_ev": 4.07, "hole_barrier_ev": 4.557, "percent_with_a_gap": 50.0}, "partly_crystallised": false, "strongest_bragg_peak_of_the_cations": 0.194, "mean_atom_of_the_channel_faces": {"bonds_to_insulator_anions": 2.188, "bonds_to_insulator_cations": 0.062, "bonds_along_the_face": 0.0, "share_with_under_four_bonds": 0.062}, "largest_force_left_ev_angstrom": 0.142, "quench_ps": 13.8, "structure_from_learned_potential": {"lattice_angstrom": [[12.272, 0.0, 0.0], [0.0, 12.272, 0.0], [0.0, 0.0, 37.851]], "sites_fractional": [["Ga", 0.9887, 0.0189, 0.4043], ["Ga", 0.295, 0.3097, 0.4056], ["Ga", 0.9884, 0.4656, 0.3988], ["Ga", 0.2391, 0.7561, 0.4028], ["Ga", 0.5195, 0.0206, 0.3963], ["Ga", 0.6627, 0.218, 0.429], ["Ga", 0.4205, 0.5168, 0.4277], ["Ga", 0.7968, 0.7335, 0.4005], ["Sb", 0.1348, 0.3631, 0.3614], ["Sb", 0.3713, 0.1359, 0.3631], ["Sb", 0.1148, 0.8852, 0.3651], ["Sb", 0.3783, 0.6326, 0.3679], ["Sb", 0.5894, 0.3539, 0.376], ["Sb", 0.8511, 0.1396, 0.3667], ["Sb", 0.6458, 0.868, 0.3669], ["Sb", 0.8852, 0.6037, 0.3565], ["Ga", 0.9931, 0.2386, 0.3245], ["Ga", 0.2497, 0.0007, 0.3251], ["Ga", 0.005, 0.7522, 0.3232], ["Ga", 0.2534, 0.5056, 0.3256], ["Ga", 0.4975, 0.2466, 0.323], ["Ga", 0.7566, 0.0011, 0.3246], ["Ga", 0.5068, 0.7525, 0.3263], ["Ga", 0.7345, 0.483, 0.3258], ["Sb", 0.125, 0.125, 0.2837], ["Sb", 0.375, 0.375, 0.2837], ["Sb", 0.125, 0.625, 0.2837], ["Sb", 0.375, 0.875, 0.2837], ["Sb", 0.625, 0.125, 0.2837], ["Sb", 0.875, 0.375, 0.2837], ["Sb", 0.625, 0.625, 0.2837], ["Sb", 0.875, 0.875, 0.2837], ["Ga", 0.0, 0.0, 0.2432], ["Ga", 0.25, 0.25, 0.2432], ["Ga", 0.0, 0.5, 0.2432], ["Ga", 0.25, 0.75, 0.2432], ["Ga", 0.5, 0.0, 0.2432], ["Ga", 0.75, 0.25, 0.2432], ["Ga", 0.5, 0.5, 0.2432], ["Ga", 0.75, 0.75, 0.2432], ["Sb", 0.125, 0.375, 0.2026], ["Sb", 0.375, 0.125, 0.2026], ["Sb", 0.125, 0.875, 0.2026], ["Sb", 0.375, 0.625, 0.2026], ["Sb", 0.625, 0.375, 0.2026], ["Sb", 0.875, 0.125, 0.2026], ["Sb", 0.625, 0.875, 0.2026], ["Sb", 0.875, 0.625, 0.2026], ["Ga", 0.0, 0.25, 0.1621], ["Ga", 0.25, 0.0, 0.1621], ["Ga", 0.0, 0.75, 0.1621], ["Ga", 0.25, 0.5, 0.1621], ["Ga", 0.5, 0.25, 0.1621], ["Ga", 0.75, 0.0, 0.1621], ["Ga", 0.5, 0.75, 0.1621], ["Ga", 0.75, 0.5, 0.1621], ["Sb", 0.125, 0.125, 0.1216], ["Sb", 0.375, 0.375, 0.1216], ["Sb", 0.125, 0.625, 0.1216], ["Sb", 0.375, 0.875, 0.1216], ["Sb", 0.625, 0.125, 0.1216], ["Sb", 0.875, 0.375, 0.1216], ["Sb", 0.625, 0.625, 0.1216], ["Sb", 0.875, 0.875, 0.1216], ["Ga", 0.9973, 0.9975, 0.079], ["Ga", 0.2646, 0.2357, 0.0817], ["Ga", 0.9975, 0.5043, 0.0803], ["Ga", 0.2542, 0.7481, 0.0801], ["Ga", 0.4918, 0.009, 0.0795], ["Ga", 0.7571, 0.2449, 0.0822], ["Ga", 0.4971, 0.5049, 0.0826], ["Ga", 0.7474, 0.7521, 0.0802], ["Sb", 0.1327, 0.3677, 0.0492], ["Sb", 0.3612, 0.1125, 0.0338], ["Sb", 0.1203, 0.8616, 0.0387], ["Sb", 0.3868, 0.6327, 0.0401], ["Sb", 0.6141, 0.3644, 0.0478], ["Sb", 0.8849, 0.1354, 0.0395], ["Sb", 0.6182, 0.8778, 0.0423], ["Sb", 0.876, 0.6346, 0.0377], ["Ga", 0.0604, 0.228, 0.0019], ["Ga", 0.156, 0.9944, 0.985], ["Ga", 0.0076, 0.7398, 0.99], ["Ga", 0.2817, 0.4682, 0.0126], ["Ga", 0.4853, 0.2599, 0.0013], ["Ga", 0.7341, 0.0205, 0.0065], ["Ga", 0.5173, 0.7513, 0.995], ["Ga", 0.7608, 0.4723, 0.0142], ["O", 0.3677, 0.4228, 0.7313], ["O", 0.1174, 0.2899, 0.5195], ["O", 0.1491, 0.528, 0.9143], ["P", 0.599, 0.8536, 0.6682], ["O", 0.4076, 0.6997, 0.8228], ["P", 0.4873, 0.3876, 0.6274], ["Al", 0.833, 0.1288, 0.9105], ["O", 0.2465, 0.616, 0.5905], ["O", 0.4213, 0.3378, 0.7889], ["P", 0.0415, 0.2078, 0.5027], ["O", 0.3676, 0.8745, 0.905], ["O", 0.3346, 0.2097, 0.5317], ["O", 0.2261, 0.3297, 0.587], ["O", 0.5188, 0.279, 0.5519], ["O", 0.2945, 0.4339, 0.5231], ["O", 0.2107, 0.738, 0.8995], ["O", 0.2821, 0.105, 0.9042], ["O", 0.1587, 0.921, 0.8761], ["O", 0.6787, 0.4837, 0.8666], ["O", 0.5338, 0.7052, 0.7681], ["P", 0.6279, 0.6299, 0.9373], ["O", 0.9184, 0.6006, 0.8819], ["Al", 0.3185, 0.5578, 0.6247], ["P", 0.9377, 0.8461, 0.459], ["P", 0.4918, 0.6508, 0.6745], ["O", 0.8127, 0.933, 0.9764], ["O", 0.225, 0.7774, 0.8341], ["O", 0.8422, 0.3662, 0.9945], ["Al", 0.8185, 0.5023, 0.8947], ["O", 0.8389, 0.8266, 0.4825], ["O", 0.8076, 0.2003, 0.4493], ["O", 0.6306, 0.7135, 0.4731], ["O", 0.9552, 0.968, 0.4497], ["O", 0.1703, 0.8031, 0.6047], ["Al", 0.5914, 0.4125, 0.5611], ["Al", 0.4114, 0.1409, 0.8933], ["O", 0.1142, 0.0027, 0.7896], ["O", 0.4622, 0.0639, 0.8585], ["O", 0.3797, 0.6398, 0.6586], ["P", 0.1596, 0.551, 0.4434], ["O", 0.3966, 0.2994, 0.6222], ["O", 0.259, 0.2209, 0.446], ["Al", 0.1436, 0.4688, 0.872], ["Al", 0.4958, 0.4334, 0.7106], ["P", 0.3444, 0.9224, 0.4478], ["O", 0.0499, 0.6213, 0.9639], ["P", 0.8844, 0.3265, 0.9575], ["P", 0.3455, 0.432, 0.7707], ["O", 0.4744, 0.4612, 0.8586], ["O", 0.573, 0.2008, 0.7862], ["O", 0.2199, 0.9132, 0.9496], ["O", 0.2548, 0.4407, 0.6412], ["P", 0.5461, 0.3159, 0.7809], ["O", 0.5739, 0.3713, 0.746], ["O", 0.93, 0.236, 0.8305], ["O", 0.7652, 0.6236, 0.4338], ["O", 0.3866, 0.9018, 0.8289], ["Al", 0.2972, 0.7847, 0.938], ["O", 0.7684, 0.1481, 0.8018], ["O", 0.123, 0.1202, 0.4841], ["P", 0.6, 0.0563, 0.941], ["P", 0.9516, 0.6851, 0.5579], ["O", 0.8675, 0.4198, 0.9318], ["O", 0.1763, 0.6045, 0.4791], ["O", 0.2486, 0.6607, 0.9583], ["O", 0.7509, 0.9417, 0.7825], ["O", 0.5846, 0.9322, 0.939], ["O", 0.6241, 0.9253, 0.7007], ["O", 0.8906, 0.3593, 0.418], ["O", 0.6401, 0.9318, 0.4976], ["P", 0.1845, 0.1224, 0.4478], ["O", 0.4936, 0.112, 0.9302], ["P", 0.16, 0.5735, 0.9514], ["O", 0.5742, 0.5867, 0.8209], ["P", 0.8552, 0.1302, 0.8289], ["P", 0.9507, 0.3051, 0.8662], ["O", 0.8356, 0.379, 0.4819], ["O", 0.4317, 0.7827, 0.9576], ["O", 0.2776, 0.422, 0.8623], ["O", 0.1047, 0.1185, 0.4175], ["O", 0.4901, 0.4845, 0.5354], ["O", 0.9418, 0.223, 0.8957], ["O", 0.948, 0.9071, 0.768], ["P", 0.4532, 0.2342, 0.5219], ["O", 0.7088, 0.7119, 0.6034], ["O", 0.7375, 0.0832, 0.6739], ["O", 0.606, 0.3854, 0.8125], ["O", 0.7063, 0.7765, 0.6654], ["O", 0.284, 0.8143, 0.4484], ["O", 0.421, 0.9492, 0.4776], ["P", 0.1578, 0.7987, 0.8695], ["P", 0.4836, 0.6391, 0.7949], ["O", 0.0033, 0.0098, 0.9791], ["O", 0.5624, 0.8989, 0.6351], ["O", 0.6411, 0.6841, 0.9746], ["Al", 0.4761, 0.4176, 0.9533], ["O", 0.6613, 0.5435, 0.5697], ["O", 0.0885, 0.5704, 0.8461], ["O", 0.9372, 0.0365, 0.8188], ["O", 0.9533, 0.1577, 0.522], ["O", 0.6218, 0.085, 0.9808], ["O", 0.9978, 0.2694, 0.4665], ["O", 0.399, 0.3979, 0.9931], ["O", 0.7065, 0.7243, 0.5384], ["O", 0.4415, 0.4937, 0.6119], ["O", 0.5727, 0.5607, 0.4309], ["O", 0.8082, 0.7656, 0.7488], ["P", 0.1867, 0.118, 0.7953], ["O", 0.9226, 0.8002, 0.56], ["O", 0.5082, 0.1393, 0.504], ["P", 0.8204, 0.8808, 0.7557], ["Al", 0.2395, 0.3148, 0.5426], ["O", 0.2357, 0.429, 0.7843], ["P", 0.3836, 0.3895, 0.8792], ["O", 0.4344, 0.3759, 0.4087], ["P", 0.7273, 0.6456, 0.5683], ["P", 0.6596, 0.6088, 0.4543], ["O", 0.5493, 0.5344, 0.9442], ["O", 0.8083, 0.1021, 0.8641], ["O", 0.4135, 0.5285, 0.4769], ["Al", 0.5496, 0.0214, 0.4814], ["O", 0.3847, 0.4232, 0.9175], ["O", 0.9219, 0.6629, 0.8174], ["O", 0.97, 0.1158, 0.7574], ["O", 0.5838, 0.0867, 0.4382], ["O", 0.0462, 0.6462, 0.5835], ["O", 0.1895, 0.4761, 0.9746], ["O", 0.8502, 0.6071, 0.5692], ["O", 0.552, 0.3028, 0.9612], ["P", 0.9895, 0.0213, 0.7796], ["O", 0.0403, 0.7598, 0.8628], ["O", 0.2144, 0.2373, 0.6476], ["O", 0.5513, 0.8816, 0.8673], ["O", 0.918, 0.7907, 0.4226], ["O", 0.1494, 0.64, 0.4147], ["Al", 0.7061, 0.8106, 0.5005], ["O", 0.3087, 0.8057, 0.7736], ["O", 0.5653, 0.9865, 0.8089], ["P", 0.8821, 0.2985, 0.4525], ["O", 0.6934, 0.0915, 0.918], ["O", 0.4147, 0.5376, 0.7836], ["O", 0.9656, 0.8274, 0.9523], ["O", 0.8234, 0.2214, 0.9492], ["O", 0.6955, 0.3734, 0.5286], ["O", 0.0498, 0.4905, 0.4428], ["O", 0.5128, 0.77, 0.6867], ["P", 0.9211, 0.9447, 0.9563], ["P", 0.9837, 0.6405, 0.8493], ["P", 0.7095, 0.3965, 0.4904], ["O", 0.1775, 0.7313, 0.5406], ["P", 0.3302, 0.8019, 0.811], ["O", 0.2488, 0.0127, 0.4493], ["O", 0.4198, 0.2733, 0.8744], ["O", 0.5821, 0.6272, 0.646], ["P", 0.1662, 0.7102, 0.5811], ["Al", 0.0997, 0.7003, 0.5035], ["O", 0.5118, 0.3899, 0.6673], ["O", 0.8154, 0.9548, 0.7203], ["O", 0.4033, 0.9293, 0.4125], ["P", 0.5886, 0.4767, 0.841], ["O", 0.0067, 0.3022, 0.9634], ["O", 0.5786, 0.7103, 0.911], ["P", 0.714, 0.6636, 0.644], ["O", 0.2544, 0.4723, 0.4338], ["O", 0.1758, 0.1374, 0.995], ["P", 0.408, 0.451, 0.5078], ["O", 0.9048, 0.0048, 0.9218], ["O", 0.0656, 0.351, 0.8652], ["O", 0.5906, 0.367, 0.6066], ["O", 0.6427, 0.3315, 0.4646], ["P", 0.2617, 0.3231, 0.6264], ["O", 0.9821, 0.6392, 0.5212], ["O", 0.864, 0.3926, 0.8651], ["O", 0.6901, 0.5223, 0.485], ["O", 0.3018, 0.0879, 0.7949], ["Al", 0.258, 0.9706, 0.9068], ["P", 0.7147, 0.0243, 0.7061], ["O", 0.7374, 0.5868, 0.9249], ["Al", 0.6628, 0.063, 0.7834], ["O", 0.6612, 0.0817, 0.7374], ["P", 0.4998, 0.9596, 0.8413], ["Al", 0.5084, 0.8402, 0.9127], ["O", 0.4434, 0.3319, 0.4931], ["O", 0.5123, 0.5752, 0.7055], ["O", 0.0431, 0.8017, 0.4752]]}, "structure_after_r2scan": {"lattice_angstrom": [[12.272, 0.0, 0.0], [0.0, 12.272, 0.0], [0.0, 0.0, 37.851]], "sites_fractional": [["Ga", 0.9798, 0.0245, 0.404], ["Ga", 0.3077, 0.281, 0.3984], ["Ga", 0.9903, 0.4619, 0.401], ["Ga", 0.2317, 0.7577, 0.4018], ["Ga", 0.5235, 0.0163, 0.4001], ["Ga", 0.6501, 0.2194, 0.4347], ["Ga", 0.4039, 0.5097, 0.43], ["Ga", 0.7885, 0.7325, 0.4005], ["Sb", 0.1389, 0.3649, 0.3632], ["Sb", 0.3847, 0.1215, 0.3594], ["Sb", 0.108, 0.8889, 0.3655], ["Sb", 0.3743, 0.6318, 0.3687], ["Sb", 0.5918, 0.3489, 0.3792], ["Sb", 0.8479, 0.1465, 0.3654], ["Sb", 0.6456, 0.8689, 0.3678], ["Sb", 0.8896, 0.6032, 0.359], ["Ga", 0.9979, 0.2445, 0.325], ["Ga", 0.2445, 0.996, 0.3242], ["Ga", 0.004, 0.7517, 0.3232], ["Ga", 0.253, 0.5072, 0.3256], ["Ga", 0.5039, 0.2517, 0.3228], ["Ga", 0.7555, 0.0021, 0.3244], ["Ga", 0.5033, 0.7522, 0.3272], ["Ga", 0.7445, 0.4939, 0.3239], ["Sb", 0.125, 0.125, 0.2837], ["Sb", 0.375, 0.375, 0.2837], ["Sb", 0.125, 0.625, 0.2837], ["Sb", 0.375, 0.875, 0.2837], ["Sb", 0.625, 0.125, 0.2837], ["Sb", 0.875, 0.375, 0.2837], ["Sb", 0.625, 0.625, 0.2837], ["Sb", 0.875, 0.875, 0.2837], ["Ga", 0.0, 0.0, 0.2432], ["Ga", 0.25, 0.25, 0.2432], ["Ga", 0.0, 0.5, 0.2432], ["Ga", 0.25, 0.75, 0.2432], ["Ga", 0.5, 0.0, 0.2432], ["Ga", 0.75, 0.25, 0.2432], ["Ga", 0.5, 0.5, 0.2432], ["Ga", 0.75, 0.75, 0.2432], ["Sb", 0.125, 0.375, 0.2026], ["Sb", 0.375, 0.125, 0.2026], ["Sb", 0.125, 0.875, 0.2026], ["Sb", 0.375, 0.625, 0.2026], ["Sb", 0.625, 0.375, 0.2026], ["Sb", 0.875, 0.125, 0.2026], ["Sb", 0.625, 0.875, 0.2026], ["Sb", 0.875, 0.625, 0.2026], ["Ga", 0.0, 0.25, 0.1621], ["Ga", 0.25, 0.0, 0.1621], ["Ga", 0.0, 0.75, 0.1621], ["Ga", 0.25, 0.5, 0.1621], ["Ga", 0.5, 0.25, 0.1621], ["Ga", 0.75, 0.0, 0.1621], ["Ga", 0.5, 0.75, 0.1621], ["Ga", 0.75, 0.5, 0.1621], ["Sb", 0.125, 0.125, 0.1216], ["Sb", 0.375, 0.375, 0.1216], ["Sb", 0.125, 0.625, 0.1216], ["Sb", 0.375, 0.875, 0.1216], ["Sb", 0.625, 0.125, 0.1216], ["Sb", 0.875, 0.375, 0.1216], ["Sb", 0.625, 0.625, 0.1216], ["Sb", 0.875, 0.875, 0.1216], ["Ga", 0.9961, 0.9979, 0.0795], ["Ga", 0.2556, 0.2466, 0.0822], ["Ga", 0.9911, 0.5095, 0.0797], ["Ga", 0.2523, 0.7494, 0.08], ["Ga", 0.5008, 0.9937, 0.0813], ["Ga", 0.7567, 0.2471, 0.0823], ["Ga", 0.4959, 0.5068, 0.0819], ["Ga", 0.7428, 0.7569, 0.0795], ["Sb", 0.1313, 0.3783, 0.0472], ["Sb", 0.3438, 0.1369, 0.0277], ["Sb", 0.1137, 0.8593, 0.0393], ["Sb", 0.3854, 0.6376, 0.0394], ["Sb", 0.611, 0.3618, 0.0468], ["Sb", 0.8868, 0.1389, 0.0398], ["Sb", 0.6198, 0.8854, 0.0369], ["Sb", 0.8663, 0.6359, 0.0353], ["Ga", 0.0597, 0.23, 0.0034], ["Ga", 0.1574, 0.9875, 0.9866], ["Ga", 0.9973, 0.7441, 0.9892], ["Ga", 0.2774, 0.48, 0.0098], ["Ga", 0.4843, 0.2797, 0.9957], ["Ga", 0.7348, 0.0374, 0.0035], ["Ga", 0.5084, 0.7542, 0.993], ["Ga", 0.7571, 0.4684, 0.0115], ["O", 0.3462, 0.4554, 0.7342], ["O", 0.111, 0.2845, 0.5222], ["O", 0.1386, 0.5393, 0.9122], ["P", 0.5402, 0.8965, 0.667], ["O", 0.3899, 0.7185, 0.8234], ["P", 0.4622, 0.417, 0.6303], ["Al", 0.8357, 0.1344, 0.9067], ["O", 0.2243, 0.6576, 0.5968], ["O", 0.4025, 0.3724, 0.7917], ["P", 0.0384, 0.2028, 0.504], ["O", 0.3646, 0.8869, 0.9036], ["O", 0.3289, 0.2174, 0.5424], ["O", 0.1954, 0.3426, 0.5916], ["O", 0.5229, 0.2805, 0.5558], ["O", 0.2824, 0.4344, 0.527], ["O", 0.2129, 0.7465, 0.8957], ["O", 0.2807, 0.1175, 0.9078], ["O", 0.152, 0.9338, 0.8782], ["O", 0.6698, 0.4974, 0.868], ["O", 0.5367, 0.7455, 0.7752], ["P", 0.6259, 0.6442, 0.9359], ["O", 0.911, 0.611, 0.8826], ["Al", 0.2953, 0.5877, 0.6285], ["P", 0.9224, 0.8516, 0.4585], ["P", 0.4683, 0.6817, 0.6787], ["O", 0.8202, 0.9493, 0.9754], ["O", 0.2075, 0.801, 0.8314], ["O", 0.844, 0.3627, 0.9939], ["Al", 0.815, 0.5096, 0.8957], ["O", 0.8195, 0.834, 0.48], ["O", 0.7985, 0.204, 0.4508], ["O", 0.6183, 0.7172, 0.4717], ["O", 0.9411, 0.9729, 0.4485], ["O", 0.1589, 0.8548, 0.6008], ["Al", 0.5838, 0.42, 0.5644], ["Al", 0.4044, 0.158, 0.8926], ["O", 0.0862, 0.0359, 0.7718], ["O", 0.4508, 0.078, 0.8583], ["O", 0.3557, 0.666, 0.6635], ["P", 0.1487, 0.5677, 0.4452], ["O", 0.3713, 0.3299, 0.6239], ["O", 0.2605, 0.2163, 0.4422], ["Al", 0.1332, 0.4844, 0.8692], ["Al", 0.4749, 0.4632, 0.7134], ["P", 0.3343, 0.9243, 0.4472], ["O", 0.0418, 0.6287, 0.9625], ["P", 0.8875, 0.3263, 0.9566], ["P", 0.3355, 0.4741, 0.7738], ["O", 0.4641, 0.4784, 0.8599], ["O", 0.5476, 0.2282, 0.7896], ["O", 0.2209, 0.9183, 0.9494], ["O", 0.2278, 0.4695, 0.6419], ["P", 0.5256, 0.344, 0.7828], ["O", 0.5525, 0.3936, 0.7469], ["O", 0.9186, 0.2509, 0.8272], ["O", 0.7483, 0.6209, 0.4318], ["O", 0.3732, 0.9212, 0.8272], ["Al", 0.2951, 0.7913, 0.9351], ["O", 0.7453, 0.1716, 0.8025], ["O", 0.125, 0.125, 0.4829], ["P", 0.5998, 0.0755, 0.9377], ["P", 0.9321, 0.7144, 0.5608], ["O", 0.8717, 0.4227, 0.9319], ["O", 0.1606, 0.6197, 0.4814], ["O", 0.2401, 0.6708, 0.9559], ["O", 0.7264, 0.9788, 0.7718], ["O", 0.5735, 0.9534, 0.937], ["O", 0.5683, 0.9774, 0.6969], ["O", 0.8889, 0.3593, 0.4198], ["O", 0.6204, 0.9309, 0.4993], ["P", 0.1785, 0.1246, 0.4456], ["O", 0.4985, 0.141, 0.9275], ["P", 0.152, 0.583, 0.9494], ["O", 0.5639, 0.6145, 0.8264], ["P", 0.8438, 0.1446, 0.8243], ["P", 0.9419, 0.3174, 0.8631], ["O", 0.8251, 0.3836, 0.4828], ["O", 0.4296, 0.7874, 0.9544], ["O", 0.2677, 0.4381, 0.8613], ["O", 0.0928, 0.1269, 0.417], ["O", 0.478, 0.4852, 0.5392], ["O", 0.9385, 0.2335, 0.8922], ["O", 0.9162, 0.9545, 0.749], ["P", 0.4453, 0.235, 0.5293], ["O", 0.6723, 0.7364, 0.6018], ["O", 0.6648, 0.1428, 0.6689], ["O", 0.5927, 0.4152, 0.812], ["O", 0.6553, 0.8411, 0.6574], ["O", 0.2769, 0.8149, 0.4473], ["O", 0.4, 0.9572, 0.4788], ["P", 0.1505, 0.8132, 0.8691], ["P", 0.4819, 0.67, 0.7983], ["O", 0.0129, 0.0274, 0.9762], ["O", 0.4756, 0.9289, 0.6369], ["O", 0.6348, 0.6873, 0.9747], ["Al", 0.4724, 0.4398, 0.9501], ["O", 0.654, 0.5522, 0.5729], ["O", 0.0764, 0.5876, 0.8443], ["O", 0.9197, 0.0587, 0.8058], ["O", 0.9537, 0.1422, 0.5216], ["O", 0.6254, 0.1049, 0.9773], ["O", 0.9887, 0.2708, 0.4696], ["O", 0.398, 0.4154, 0.9901], ["O", 0.6921, 0.7242, 0.5373], ["O", 0.4189, 0.5249, 0.6155], ["O", 0.5547, 0.5618, 0.4317], ["O", 0.7745, 0.8148, 0.7312], ["P", 0.1881, 0.1242, 0.7646], ["O", 0.8951, 0.8266, 0.5562], ["O", 0.4901, 0.1366, 0.5103], ["P", 0.7871, 0.9282, 0.741], ["Al", 0.2256, 0.3179, 0.5485], ["O", 0.2317, 0.4928, 0.7905], ["P", 0.3722, 0.4034, 0.8783], ["O", 0.4294, 0.3736, 0.4069], ["P", 0.7099, 0.6598, 0.5708], ["P", 0.6447, 0.6107, 0.4538], ["O", 0.5332, 0.5595, 0.9369], ["O", 0.8165, 0.1012, 0.86], ["O", 0.4049, 0.5186, 0.4794], ["Al", 0.5299, 0.0237, 0.4859], ["O", 0.3723, 0.4302, 0.9172], ["O", 0.9071, 0.6851, 0.8194], ["O", 0.9371, 0.1653, 0.7479], ["O", 0.5705, 0.0893, 0.4427], ["O", 0.0266, 0.6949, 0.5884], ["O", 0.1831, 0.4854, 0.9724], ["O", 0.8356, 0.6373, 0.5765], ["O", 0.5597, 0.3329, 0.9586], ["P", 0.9617, 0.0626, 0.7652], ["O", 0.0321, 0.7737, 0.865], ["O", 0.1964, 0.2675, 0.655], ["O", 0.542, 0.8957, 0.864], ["O", 0.9083, 0.7927, 0.4224], ["O", 0.131, 0.6554, 0.4164], ["Al", 0.6914, 0.8131, 0.5006], ["O", 0.2986, 0.823, 0.7721], ["O", 0.5503, 0.0081, 0.8069], ["P", 0.8747, 0.3008, 0.4546], ["O", 0.6947, 0.1002, 0.9138], ["O", 0.4272, 0.5678, 0.7809], ["O", 0.9719, 0.8413, 0.9523], ["O", 0.8268, 0.222, 0.9471], ["O", 0.6898, 0.3863, 0.5313], ["O", 0.0435, 0.4989, 0.4448], ["O", 0.4839, 0.8017, 0.6913], ["P", 0.9277, 0.959, 0.9549], ["P", 0.9725, 0.6571, 0.85], ["P", 0.7, 0.4028, 0.4927], ["O", 0.1615, 0.7518, 0.5419], ["P", 0.316, 0.8211, 0.8098], ["O", 0.2353, 0.0104, 0.4435], ["O", 0.4073, 0.2877, 0.8719], ["O", 0.5578, 0.6655, 0.6495], ["P", 0.1498, 0.7505, 0.583], ["Al", 0.082, 0.7122, 0.5064], ["O", 0.4842, 0.4186, 0.6702], ["O", 0.7666, 0.0104, 0.7081], ["O", 0.4027, 0.9296, 0.4136], ["P", 0.5785, 0.4988, 0.843], ["O", 0.0098, 0.2984, 0.963], ["O", 0.5937, 0.7351, 0.9104], ["P", 0.6832, 0.7187, 0.6452], ["O", 0.246, 0.4962, 0.4344], ["O", 0.1903, 0.1323, 0.0009], ["P", 0.3965, 0.4479, 0.5118], ["O", 0.9101, 0.0141, 0.9197], ["O", 0.0549, 0.367, 0.8611], ["O", 0.5655, 0.391, 0.6103], ["O", 0.6307, 0.3329, 0.4687], ["P", 0.2369, 0.3485, 0.6304], ["O", 0.9671, 0.6534, 0.5268], ["O", 0.8527, 0.4025, 0.8646], ["O", 0.678, 0.5263, 0.4848], ["O", 0.2698, 0.1009, 0.7917], ["Al", 0.2559, 0.9829, 0.9073], ["P", 0.6579, 0.0775, 0.7006], ["O", 0.7337, 0.5897, 0.9269], ["Al", 0.6373, 0.0953, 0.7808], ["O", 0.6195, 0.1274, 0.7353], ["P", 0.4875, 0.9764, 0.8393], ["Al", 0.5067, 0.8554, 0.9103], ["O", 0.4313, 0.3274, 0.4989], ["O", 0.494, 0.6055, 0.7091], ["O", 0.0249, 0.8087, 0.4766]]}, "definitions": "The barrier for holes is the channel's valence edge less the insulator's, and that for electrons is the insulator's conduction edge less the channel's. By our own rule, the glass's valence edge passes over one filled level for every 20 anions, which in oxides usually puts it 0.2 to 0.7 eV under the highest, and with nitrogen can put it further. Its conduction edge passes over up to as many empty levels that are spread over fewer than ten atoms.", "run_times": ["r²SCAN and HSE06 on the channel's crystal in our DFT code (8 atoms): 64 s on 16 vCPUs (AMD EPYC).", "melt, quench and vibrations of the glass with PET-MAD, 6 runs (115 atoms): 2,138 to 3,183 s each on 4 vCPUs (AMD EPYC).", "r²SCAN relaxation of the glass in our DFT code, 6 runs (115 atoms): 130 to 1,609 s each on 16 vCPUs (AMD EPYC, Intel Xeon).", "levels of the glass in our DFT code, once with HSE06 and twice with dielectric-dependent PBE0, 6 runs (115 atoms): 221 to 770 s each on 16 vCPUs (AMD EPYC, Intel Xeon).", "melt and quench of the insulator on the channel with PET-MAD, 10 runs (273 atoms): 757 to 1,792 s each on 16 vCPUs (AMD EPYC, Intel Xeon).", "r²SCAN relaxation of the stack in our DFT code, 10 runs (273 atoms): 435 to 1,713 s each on 16 vCPUs (AMD EPYC, Intel Xeon)."]}